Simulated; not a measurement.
{"material": "amorphous Ga₂₆S₇₄", "nominal_atomic_percent": {"Ga": 26.0, "S": 74.0}, "how_its_cells_were_made": "A learned potential (a NEP) cooled 6 melts of about 100 atoms (starting temperature 1200 K) at 0.7 K/ps, under 0.3 GPa, and another, PET-MAD, annealed them. VASP, in r²SCAN+rVV10 without spin, then relaxed each glass's atoms and volume at 0 K. The melts were cooled under a load, which was chosen to bring six trial glasses near their measured densities. So fast a quench leaves more disorder than a real glass has, and the composition may really crystallise or unmix.", "cell": "Number 6 of 6. One cell's values scatter about the glass's.", "atoms_in_the_cell": {"Ga": 26, "S": 74}, "structure": {"method": "A learned potential's quench, last relaxed in r²SCAN+rVV10 by our DFT code.", "cubic_cell_side_angstrom": 13.535, "positions_angstrom": {"Ga": [[13.16, 10.64, 8.43], [12.03, 6.95, 4.04], [9.18, 5.17, 9.63], [10.42, 12.33, 6.73], [4.28, 6.68, 13.24], [7.38, 3.21, 11.73], [3.13, 1.53, 6.22], [4.63, 5.59, 9.84], [7.74, 6.43, 4.32], [11.76, 10.23, 4.54], [9.86, 10.86, 9.71], [12.44, 3.04, 10.85], [1.64, 6.53, 3.29], [12.11, 13.21, 10.97], [10.24, 3.87, 4.61], [7.46, 8.21, 8.71], [0.11, 0.65, 8.17], [12.32, 8.19, 12.77], [5.29, 7.97, 5.0], [11.33, 11.32, 13.48], [4.99, 9.19, 11.12], [4.17, 5.12, 6.01], [3.48, 1.2, 2.0], [6.77, 0.69, 13.17], [9.69, 5.85, 12.64], [1.18, 4.17, 8.38]], "S": [[3.08, 5.45, 8.03], [12.62, 1.95, 2.94], [8.69, 1.65, 12.57], [6.28, 6.16, 6.18], [6.12, 0.06, 5.63], [9.32, 5.53, 1.33], [9.16, 12.59, 8.53], [12.78, 12.39, 6.9], [5.31, 7.7, 9.35], [2.72, 1.14, 13.34], [1.5, 8.41, 2.02], [3.54, 5.27, 11.72], [11.47, 7.62, 1.84], [10.18, 9.04, 2.53], [4.5, 5.6, 1.74], [4.14, 1.64, 11.92], [7.24, 12.08, 4.82], [8.75, 3.14, 8.66], [11.1, 4.97, 11.0], [7.12, 9.61, 6.92], [6.77, 8.13, 3.31], [0.36, 6.59, 12.88], [7.69, 5.42, 11.48], [13.43, 5.26, 3.83], [9.18, 6.9, 8.28], [11.46, 2.96, 6.28], [5.48, 2.8, 13.1], [13.16, 0.46, 12.79], [6.43, 10.88, 10.51], [9.98, 6.15, 4.95], [11.36, 12.57, 1.95], [13.17, 10.19, 13.14], [9.93, 10.41, 5.68], [1.93, 0.16, 3.33], [2.89, 10.0, 10.97], [1.85, 8.66, 9.8], [8.7, 13.17, 3.87], [11.77, 1.29, 9.41], [13.18, 5.62, 7.55], [1.89, 7.8, 0.1], [8.07, 3.08, 4.72], [8.07, 9.59, 10.54], [5.11, 9.66, 6.5], [4.34, 0.75, 8.09], [4.28, 3.1, 5.08], [7.92, 3.96, 1.47], [5.64, 1.17, 2.63], [2.96, 13.14, 5.02], [1.07, 2.3, 6.89], [5.33, 0.03, 11.43], [10.96, 3.07, 2.57], [2.54, 5.01, 1.68], [9.53, 10.34, 1.2], [2.18, 3.14, 2.77], [5.4, 3.7, 8.8], [1.62, 13.23, 9.54], [6.98, 2.55, 9.51], [10.17, 8.01, 12.32], [5.49, 12.78, 7.41], [12.02, 2.17, 12.92], [13.14, 8.61, 5.05], [12.71, 11.38, 2.83], [1.04, 3.5, 10.49], [6.21, 13.08, 1.47], [11.58, 4.37, 7.77], [0.5, 2.58, 1.57], [9.9, 0.52, 5.27], [5.6, 8.4, 13.14], [0.32, 11.83, 10.33], [3.16, 6.93, 4.95], [1.52, 9.47, 7.95], [10.21, 12.19, 11.72], [7.12, 4.29, 3.39], [11.46, 9.43, 9.19]]}}, "density": {"method": "The volume that VASP's r²SCAN+rVV10 gave after the learned potential's quench.", "known_error": "It was about 4% under the measured density in 32 chalcogenide glasses and films.", "g_per_cm3": 2.8}, "thermal_conductivity": {"method": "Calculated by the harmonic theory of Allen and Feldman, in r²SCAN+rVV10 without spin, by our plane-wave PAW DFT code. That relaxed the cell's atoms again at its volume, to 0.003 eV/Å, and found its force constants by perturbation theory, at 420 eV and Γ. They were interpolated to 4×4×4 wavevectors. The long-ranged forces of the Born charges are left out in this cell, where the filled and empty levels at that k-point, which may be a defect's, lie within 0.5 eV, and the levels there are smeared by 0.05 eV. A mode's diffusivity sums its couplings to the others by the heat flux, and we gave that sum's delta function a Gaussian's standard deviation of 0.6 meV, which is four spacings of the lower half of the modes. The modes have Bose–Einstein statistics, and the structure is frozen at every temperature. Anharmonicity, the long free paths of sound waves, any electrons' heat and a film's interfaces are left out.", "known_error": "It usually reads low, and it failed its check on changes. For about 35 chalcogenide glasses and films at room temperature, it gave a median of about 0.75 of the measured value, and 0.6 to 1.15 for eight in ten. Most bulk selenides read about 0.7, as did Ge₂Sb₂Te₅, the best-measured film, while one laboratory's films and two Te-rich glasses mostly read high. It followed the changes among bulk Ge–Ga–Se glasses, but among like tellurides it did worse than assuming none. Other temperatures are unchecked, and many such glasses soften or crystallise below 600 K.", "at_300_k_w_per_m_k": 0.21, "along_x_y_and_z_at_300_k_w_per_m_k": [0.25, 0.178, 0.202], "by_temperature_w_per_m_k": {"100 K": 0.177, "150 K": 0.194, "200 K": 0.203, "250 K": 0.207, "300 K": 0.21, "400 K": 0.213, "500 K": 0.214, "600 K": 0.215}}, "run_times": ["r²SCAN+rVV10 relaxation, perturbation theory and Allen–Feldman sums in our DFT code (100 atoms): 613 s on 16 vCPUs (AMD EPYC)."]}